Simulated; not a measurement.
{"property": "capture of carriers at a defect's level", "host": "α-Al₂O₃", "formula": "Al2O3", "space_group": "R-3c", "defect": "Br on a site of O", "symbol": "Br_O", "level": "(+1/0)", "series": ["Capture at the levels of Br_O in α-Al₂O₃", "Capture at the (+1/0) level of Br_O in α-Al₂O₃, alone and with a neighbouring defect", "Capture at the (+1/0) level of defects on a site of O in α-Al₂O₃", "Capture at the (+1/0) level of Br on an anion's site, in several hosts"], "method": "Every value is calculated by DFT, and not measured, in our plane-wave PAW DFT code. Each is under its method's name: the screened hybrid HSE06; DD-r²SCAN, which is r²SCAN with a share of 1/ε∞ = 0.322 of unscreened exact exchange; the middle-range hybrid HISS; or plain r²SCAN, whose gap is too narrow. The cell has 190 sites, on r²SCAN's lattice, with one mean-value k-point and smooth cutoffs centred on 510 eV (HSE06 and HISS) and 540 eV (DD-r²SCAN and r²SCAN). Each charge's start came from a search of many sites, shapes and spins in r²SCAN and HSE06. HSE06 relaxed those starts. To find two states that a downhill path joins, one charge's structure is then given the other charge and relaxed. Each method relaxed both states at those spins, and followed each along the line through the minima, with closed shells kept unpolarised. Lower electronic states were searched for at both minima's structures, and not at the other points. The points take a looser SCF tolerance than the default, which moved a test's energy by under 0.2 meV. Where the carrier leaves its orbital on the defect, the difference of the two curves is extended as a straight line. Levels have Kumagai and Oba's correction (Phys. Rev. B 89, 195205), and count from that method's own band edges. The ions beyond the cell are added, as a second vibration that a point charge displaces, to the relaxation energies, Huang–Rhys factors, light, barriers and cross-sections. Cross-sections follow Alkauskas, Yan and Van de Walle (Phys. Rev. B 90, 075202), on each method's anharmonic curves. All take HSE06's electron–phonon coupling with the bands within 26 meV of the edge, uncorrected for the cell's charge, and a point charge's Sommerfeld factor at HSE06's harmonic mean mass. That analysis is by our own code. There is no spin–orbit coupling, dispersion term, vibrational entropy or narrowing of the gap by vibrations.", "lab_check": {"result": "This kind missed most of the marks that were set before it was compared with measurements. Only its levels passed. The figures are HSE06's, mostly for Si, Ge and GaN, and no gate oxide or silicon nitride was checked.", "levels": "Passed in HSE06 and DD-r²SCAN, and missed in the other two. 55 of 57 were found, and missed by 0.13 eV on average (10% of the gap), and by up to 0.67. DD-r²SCAN's missed by 0.13, HISS's by 0.18 and r²SCAN's by 0.28. Differences within a host missed by 0.14 eV, which is 90% of their mean size, though those over 0.2 eV had the right sign in 93% of pairs. The only three in oxides (Ga₂O₃ and ZnO) were all about 0.4 eV too shallow (34 to 71% of their depth). HSE06's gaps of GaN and AlN are 8% too narrow, and the other hybrids' 5 to 16% too wide. Oxides' gaps may be further off.", "relaxation_energies": "Missed. 20 were too large by 0.17 eV on average (53% of the measured mean), as an offset and not a factor, and the other hybrids' were larger still. In GaN about 0.07 eV of that comes from how the measured ones are defined. Changes within a host were good to 28%, and those over 0.1 eV had the right sign in 96% of pairs. Ten phonon energies were 37% too low, largely as they leave out the ions beyond the cell.", "light": "Missed. All 16 energies were too low, by 0.45 eV on average (17%; DD-r²SCAN's missed by 12% and HISS's by 11%) and by up to 1.3 in ZnO, though changes over 0.2 eV within a host all had the right sign. Ten widths in GaN were within 11% on average, but their order was unreliable.", "cross_sections": "Missed badly. 30 of 44 got a value. The 16 that release under three times their relaxation energy were off by a median factor of 10, and by up to 10⁵. The other 14 were off by a median factor of about 6,000, and by up to 10¹⁰ or more, nearly all too low, as were all 7 at attractive centres.", "barriers": "Missed. The cross-sections' own had a value for only 11, which missed by 0.02 eV on average, or as much as their size. Of the 16 classical barriers on the curves, 8 were under 0.1 eV, and the rest were 0.12 to 2.3 eV. So a high barrier or a small cross-section here doesn't show that the real capture is slow."}, "known_error": "A random sample, of 69 levels of 25 defects, was repeated in HSE06 in a cell about twice as large, at one k-point. In gaps over 2 eV the levels moved by 0.3% of the gap on average, the relaxation energies by 1.5% of their mean and the barriers by 5% of theirs. In narrower gaps those were 1.3%, 7% and 27%, the last mostly in a few cases. Cross-sections typically moved under twofold, but at worst by over 10⁵ (in Ge). By the later, fuller set of those repeats, about one in nine distances between the minima, and one in seven Huang–Rhys factors, moved by 10% or more. Searching 26 crossings in all coordinates changed their barriers by about 20% of their mean, and lowered 5 by over 0.1 eV. In a small cell, VASP's HSE06 repeated 172 sums of the two relaxation energies to 0.3% of their mean in the wider gaps, and to 0.5% in the narrower. In one more it ended in another electronic state, and was 55% higher. A barrier that rests on an extended curve is rough. Searching 47 defects again, with three times the random moves, found a state that was over 0.1 eV lower at 5 of their 154 stable charges (3%), all in oxides.", "definitions": "Q is the mass-weighted distance along the straight line from the higher charge's minimum (x = 0) to the lower's (x = 1). A charge's relaxation energy is its energy at the other's structure above its own minimum. Its phonon energy is from the cell's curvature along Q about that minimum, and its Huang–Rhys factor counts the phonons in its relaxation. A barrier on the curves is the least classical energy at which the two states meet, with the carrier at its band's edge. Tunnelling or a crossing off the line can make a real activation energy far lower, and a repulsive centre's field adds to it. Marcus's is (released − λ)²/4λ, for the mean relaxation energy λ, where the two are within twofold. A capture is inverted if it releases more than the final charge's relaxation energy. Light's energies are vertical ones, between the level and that band's edge. They're given where they lie in the gap and both charges keep the carrier on the defect, and don't show that it glows. A width is at half height, for a Gaussian. It takes one vibration along the line for all those in the cell, and so is narrower than they would give wherever soft and stiff ones both take part. A cross-section is for direct capture by many phonons alone, into one final structure, and is the coefficient over √(3kT/m), with the density-of-states mass. It leaves out capture through excited or hydrogen-like states, other vibrations, Auger capture and light, so a real one can be far larger. The carrier is taken to be in its band, though many oxides trap holes by themselves. A host's atom between the sites, with an empty site beside it, has sometimes just swung aside by about 1 Å, with its bonds whole. A small v is a vacancy.", "notes_with_values_in_HSE06_unless_they_name_another_method": ["Some of these results are doubtful; see the notes after them."], "band_gap_eV": {"HSE06": 8.11, "DD-r²SCAN": 10.15, "HISS": 9.45, "r²SCAN": 7.15}, "level_above_valence_band_eV": {"HSE06": 8.0, "DD-r²SCAN": 9.1, "HISS": 8.78, "r²SCAN": 7.2}, "distance_between_the_minima_u½Å": {"HSE06": 6.08, "DD-r²SCAN": 6.17, "HISS": 6.13, "r²SCAN": 6.02}, "longest_move_of_an_atom_Å": {"HSE06": 0.94, "DD-r²SCAN": 0.96, "HISS": 0.95, "r²SCAN": 0.93}, "part_of_each_relaxation_energy_from_ions_beyond_the_cell_eV": 0.39, "states": [{"charge": 1, "net_spin_μB": 0, "structure_in_HSE06": "One Br lies on a 4-fold site of O, with 4 Al at 2.20 to 2.31 Å and 8 O at 2.70 to 2.79 Å. Only an atom's twelve nearest neighbours are counted, and others may be as near as the last.", "relaxation_energy_eV": {"HSE06": 3.09, "DD-r²SCAN": 3.27, "HISS": 3.3, "r²SCAN": 3.11}, "phonon_energy_meV": {"HSE06": 39, "DD-r²SCAN": 39, "HISS": 39, "r²SCAN": 39}, "Huang_Rhys_factor": {"HSE06": 73.0, "DD-r²SCAN": 78.0, "HISS": 78.0, "r²SCAN": 74.0}}, {"charge": 0, "net_spin_μB": 1, "structure_in_HSE06": "One Br lies on a 4-fold site of O, with 4 Al at 2.21 to 2.64 Å and 6 O at 2.64 to 2.81 Å. One Al lies between the sites, with 3 O at 1.77 to 1.80 Å and 1 Br at 2.64 Å. A 6-fold site of Al is empty, 1.84 Å from the Br and 1.09 Å from the Al. Those two atoms are 2.64 Å apart.", "relaxation_is_a_rough_one_from_an_extended_curve_in": "HSE06, DD-r²SCAN, HISS and r²SCAN", "relaxation_energy_eV": {"HSE06": 2.55, "DD-r²SCAN": 2.93, "HISS": 2.95, "r²SCAN": 2.43}, "phonon_energy_meV": {"HSE06": 34, "DD-r²SCAN": 36, "HISS": 36, "r²SCAN": 34}, "Huang_Rhys_factor": {"HSE06": 67.0, "DD-r²SCAN": 74.0, "HISS": 74.0, "r²SCAN": 64.0}}], "electron_capture": {"reaction": "Br_O(+1) + e⁻ → Br_O(0)", "centre": "attractive", "energy_released_eV": {"HSE06": 0.11, "DD-r²SCAN": 1.05, "HISS": 0.66, "r²SCAN": -0.05}, "barrier_rests_on_an_extended_curve_in": "HSE06, DD-r²SCAN, HISS and r²SCAN", "Marcus's_barrier_eV": {"HSE06": 0.65, "DD-r²SCAN": 0.34, "HISS": 0.48, "r²SCAN": 0.72}, "absorbed_light_that_frees_the_carrier_eV": {"HSE06": 3.2, "DD-r²SCAN": 4.32, "HISS": 3.97, "r²SCAN": 3.06}, "doubts_on_the_cross_section": "An attractive centre often captures much faster through its hydrogen-like states.", "direct_multiphonon_cross_section_at_300_K_cm²": {"HSE06": "under 1e-24", "DD-r²SCAN": 2.1e-19, "HISS": 1.3e-22, "r²SCAN": "under 1e-24"}, "in_HSE06": {"coupling_eV_per_u½Å": 0.16, "coupling_taken_at": "Br_O(0)", "Sommerfeld_factor_at_300_K": 10.0}}, "hole_capture": {"reaction": "Br_O(0) + h⁺ → Br_O(+1)", "centre": "neutral", "energy_released_eV": {"HSE06": 8.0, "DD-r²SCAN": 9.1, "HISS": 8.78, "r²SCAN": 7.2}, "barrier_on_the_curves_eV": {"HSE06": "over 2.5", "DD-r²SCAN": "over 2.5", "HISS": "over 2.5", "r²SCAN": "over 2.5"}, "Marcus's_barrier_eV": {"HSE06": 2.39, "DD-r²SCAN": "over 2.5", "HISS": "over 2.5", "r²SCAN": 1.77}, "emitted_light_eV": {"HSE06": 4.92, "DD-r²SCAN": 5.83, "HISS": 5.48, "r²SCAN": 4.09}, "its_width_at_0_K_eV": {"HSE06": 0.67, "DD-r²SCAN": 0.69, "HISS": 0.69, "r²SCAN": 0.67}, "direct_multiphonon_cross_section_at_300_K_cm²": {"HSE06": "under 1e-24", "DD-r²SCAN": "under 1e-24", "HISS": "under 1e-24", "r²SCAN": "under 1e-24"}, "in_HSE06": {"coupling_eV_per_u½Å": 0.0045, "coupling_taken_at": "Br_O(0)", "Sommerfeld_factor_at_300_K": 1.0}}, "agreement_between_methods": {"the_level_lies": {"in the gap's upper half": "HSE06, DD-r²SCAN and HISS", "outside the gap": "r²SCAN"}, "the_lower_barrier_on_the_curves_is": {"the electron's": "HSE06, DD-r²SCAN, HISS and r²SCAN"}, "the_electron's_capture_is": {"not inverted": "HSE06, DD-r²SCAN, HISS and r²SCAN"}, "the_hole's_capture_is": {"inverted": "HSE06, DD-r²SCAN, HISS and r²SCAN"}, "range_of_λ_among_the_hybrids_as_percent_of_its_mean": 10}, "atoms_in_HSE06": {"orbital_that_takes_the_carrier": "By Löwdin's projections at x = 0.62 and one k-point, which can make like atoms differ, it has 33% on Al3 (mostly s), 13% on Al7 (mostly p) and 5% on O5 (mostly p), and 8% on the half of the atoms that is furthest from the defect.", "bonds_and_near_distances_that_change_most_Å_from_+1_to_0": ["Al3–Al7 3.70 → 2.67", "O1–Al3 1.989 → 3.008", "O2–Al3 2.099 → 3.058", "Br1–Al3 2.309 → 2.641", "Al4–O1 2.093 → 1.916", "Al5–O4 1.965 → 2.063", "Al6–O7 1.952 → 2.044"], "columns": "atom | place at x = 0, in Å from the defect's middle | move to x = 1, in Å | moments at x = 0 and 1, in μB | Bader charges likewise", "nearest_atoms": ["Br1 | 0.00 0.00 0.00 | 0.13 0.14 0.18 | 0.00 0.00 | -0.88 -0.86", "Al1 | 0.97 -1.68 -1.03 | -0.03 0.11 0.01 | 0.00 0.00 | 2.56 2.56", "Al2 | -1.94 0.00 1.03 | 0.02 0.00 -0.03 | 0.00 0.00 | 2.56 2.56", "Al3 | 0.84 1.56 1.49 | -0.07 -0.15 0.92 | 0.00 0.30 | 2.57 1.93", "Al4 | 0.93 1.50 -1.48 | 0.00 0.08 0.08 | 0.00 0.00 | 2.57 2.57", "O1 | 0.11 2.70 0.03 | -0.02 0.09 -0.20 | 0.00 0.00 | -1.71 -1.70", "O2 | 2.29 1.44 -0.03 | 0.12 -0.01 -0.15 | 0.00 0.00 | -1.71 -1.70", "Al5 | 3.19 0.05 0.82 | -0.01 0.05 -0.04 | 0.00 0.00 | 2.59 2.59", "O3 | 0.09 -0.06 4.35 | -0.08 -0.12 0.04 | 0.00 0.09 | -1.73 -1.75", "Al6 | 0.83 4.21 0.84 | -0.01 -0.11 -0.06 | 0.00 0.00 | 2.59 2.59", "O4 | 3.91 -1.21 2.15 | 0.04 -0.01 0.00 | 0.00 0.00 | -1.72 -1.72", "O5 | -0.10 2.80 4.34 | -0.07 0.11 0.03 | 0.00 0.09 | -1.72 -1.75", "O6 | 2.47 1.54 4.33 | 0.13 -0.03 0.02 | 0.00 0.08 | -1.72 -1.75", "Al7 | 0.82 1.43 5.18 | 0.00 -0.01 -0.11 | 0.00 0.16 | 2.59 2.53", "O7 | 1.55 5.45 2.16 | -0.01 -0.01 -0.01 | 0.00 0.00 | -1.72 -1.72"]}, "curves_in_HSE06": {"columns": "x | Q in u½Å | the cell's energy in eV above its own minimum, of Br_O(+1) | of Br_O(0). Brackets mark a point that the curve leaves out, as one charge's electrons are changing their state there or before it, and a dash one that wasn't obtained.", "points": ["-0.49 | -2.96 | 2.650 | (2.874)", "-0.38 | -2.33 | 1.446 | (1.684)", "-0.27 | -1.66 | 0.641 | (0.890)", "-0.17 | -1.01 | 0.211 | (0.467)", "0.00 | 0.00 | 0.000 | (0.257)", "0.12 | 0.76 | 0.085 | (0.329)", "0.25 | 1.52 | 0.297 | (0.498)", "0.38 | 2.28 | 0.585 | (0.650)", "0.50 | 3.04 | 0.919 | (0.637)", "0.62 | 3.80 | 1.286 | 0.466", "0.75 | 4.56 | 1.689 | 0.248", "0.88 | 5.32 | 2.146 | 0.071", "1.00 | 6.08 | 2.690 | 0.000", "1.18 | 7.19 | 3.719 | 0.194", "1.31 | 7.98 | 4.708 | 0.633", "1.45 | 8.80 | 6.032 | 1.435", "1.58 | 9.59 | 7.692 | 2.645"]}, "host_crystal": {"primitive_cell_Å": ["-4.7596 0.0000 0.0000", "2.3798 -4.1219 0.0000", "-2.3798 1.3740 4.3321"], "supercell_matrix": [[-2, -3, -1], [0, 2, -1], [3, 0, -1]], "nearest_image_Å": 12.7, "means_over_directions_in_r²SCAN": {"optical_permittivity": 3.1, "static_permittivity": 10.1, "mean_longitudinal_optical_phonon_meV": 108}, "masses_of_one_band_and_valley_in_HSE06": {"electron": {"density_of_states": 0.38, "harmonic_mean": 0.38}, "hole": {"density_of_states": 2.1, "harmonic_mean": 0.9}}}, "notes_on_the_results": {"notes_with_values_in_HSE06_unless_they_name_another_method": ["Br_O(0) is never the lowest charge (a negative U), by at least 0.39 eV: +1 and -1 are equal at 7.62 eV from the valence band's edge.", "In HSE06, DD-r²SCAN, HISS and r²SCAN an atom moves by over 0.6 Å, so one straight vibration describes the change only roughly.", "In r²SCAN the level lies outside the gap, so one of the two charges would give up its carrier to a band."]}, "run_times": ["HSE06 relaxation and search for lower electronic states in our DFT code, 3 runs (190 atoms): 17 to 26 s each on one H200.", "HSE06 in our DFT code: both charges' relaxations, the points of both curves, and the searches for lower electronic states (190 atoms): 149 s on one H200.", "HSE06 relaxation of the perfect supercell, and band edges in the primitive cell, in our DFT code (190 atoms): 22 s on one H200.", "HSE06 electron–phonon couplings with the band edges in our DFT code (190 atoms): 74 s on one H200.", "DD-r²SCAN in our DFT code: both charges' relaxations, the points of both curves, and the searches for lower electronic states (190 atoms): 224 s on one H200.", "DD-r²SCAN relaxation of the perfect supercell, and band edges in the primitive cell, in our DFT code (190 atoms): 14 s on one H200.", "HISS in our DFT code: both charges' relaxations, the points of both curves, and the searches for lower electronic states (190 atoms): 202 s on one H200.", "HISS relaxation of the perfect supercell, and band edges in the primitive cell, in our DFT code (190 atoms): 28 s on one H200.", "r²SCAN in our DFT code: both charges' relaxations, the points of both curves, and the searches for lower electronic states (190 atoms): 997 s on 32 vCPUs (Intel Xeon).", "r²SCAN relaxation of the perfect supercell, and band edges in the primitive cell, in our DFT code (190 atoms): 12 s on 32 vCPUs (AMD EPYC)."]}